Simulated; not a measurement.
{"formula": "K2AuP", "space_group": "Cmcm", "property": "Mössbauer parameters", "of": {"nucleus": "197Au"}, "method": {"name": "r²SCAN+rVV10", "program": "dft", "known_error": "Those of linear gold(I) were 11 to 38% too small, and those of square-planar gold(III) up to 1.9 mm/s off, most of all where the measured one is near zero."}, "notes": ["Spin–orbit coupling is left out, which can move the gradients at and beside Au. In our tests it moved some heavy elements' by next to nothing, and Bi's in Bi₂Se₃ by over half.", "The line was fitted to shifts from −1.47 to +2.45 mm/s, so one outside that range may be further off.", "The remaining notes are on the crystal's structure and ground state.", "The gap in r²SCAN+rVV10 is typically 20 to 30% too narrow, by our tests."], "structure": {"cell": {"a": 9.68, "b": 7.396, "c": 6.086}, "sites": [["K", "8g", 0.1716, 0.3541, 0.25], ["Au", "4a", 0, 0, 0], ["P", "4c", 0, 0.7485, 0.25]], "relaxed_in": "r²SCAN+rVV10", "starting_structure": "a measured one from the Crystallography Open Database"}, "values": {"sites": {"Au": {"isomer_shift_mm_per_s": null, "quadrupole_splitting_mm_per_s": -6.11, "Vzz_1e21_V_per_m2": -57.4, "asymmetry": 0.14, "Vzz_axis": "towards a neighbouring P"}}}, "ground_state": {"method": "r²SCAN+rVV10", "program": "dft", "energy_above_hull_meV_per_atom": 0, "magnetic_order": "none"}, "notes_on_the_results": {"notes": ["The parameters are for atoms at rest. Velocities are for the γ ray of 77.3 keV. The splitting has the sign of eQVzz, for the ground level's tabulated quadrupole moment Q of +547 mb (Stone, IAEA, INDC(NDS)-0833, 2021).", "At Au the isomer shift comes out as +3.89 mm/s.", "By Löwdin's projections in the DFT code, Au's d orbitals hold 9.72 electrons, and dxy + dx²−y² − (dxz + dyz)/2 − dz² is +0.20, with z along the axis of Vzz. These counts move charge from anions to cations, so they compare only between sites with like neighbours, and to about 0.03 electron. A positive imbalance makes Vzz more positive, but uneven p orbitals, which aren't counted, often outweigh it.", "The isomer shift is against a source in Pt, from the density at the nucleus by a straight line that is fitted to the measured shifts of 12 sites. It misses those by nearly a fifth of their range, so the shift isn't given as a value."]}, "run_times": {"this_property": ["r²SCAN+rVV10 single point with electric field gradients (8 atoms, 180 k-points): 31 s on 4 vCPUs (Intel Xeon).", "r²SCAN+rVV10 single point (8 atoms, 180 k-points): 18 s on 4 vCPUs (AMD EPYC).", "Together these used 3.3 vCPU-minutes."]}}